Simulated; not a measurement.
{"formula": "Zr3Te", "space_group": "I-4", "property": "surface energy and work function", "of": {"face": "(1 1 0)", "termination": "Zr, with Zr at 0.20 Å and Zr at 0.51 Å beneath it as cut"}, "method": {"name": "r²SCAN on a slab", "program": "dft", "known_error": "In our r²SCAN tests, work functions were 0.2 eV too low on average and up to 0.7 (37 faces of 16 crystals), and five elements' mean surface energies within 21% of measurement; compounds' are untested."}, "notes": ["The surface stress is rough: in our test on one face of a metal, it went from 0.8 to 1.9 N/m with the mesh and the thickness.", "The cut breaks 21.9 Zr–Zr (3.25 to 3.46 Å) and 13.1 Zr–Te (2.92 to 3.11 Å) bonds per nm², for the two new faces together.", "The slab is bare and stoichiometric. A learned potential (PET-OMat) chose its cut and starting positions, from which r²SCAN relaxed it. A reconstruction may have been missed, and no other thickness was tried.", "The values leave out spin–orbit coupling."], "values": {"surface_energy_J_per_m2": 1.31, "work_function_eV": 3.21, "tensile_surface_stress_averaged_over_directions_N_per_m": 0.1, "outer_atoms_move_out_from_slab_middle_A": {"Zr": -0.35}}, "structure": {"cell": {"a": 11.392, "c": 5.664}, "sites": [["Zr", "8g", 0.0195, 0.1414, 0.2276], ["Zr", "8g", 0.0823, 0.6032, 0.0386], ["Zr", "8g", 0.1856, 0.7171, 0.4871], ["Te", "8g", 0.0329, 0.2113, 0.7264]], "relaxed_in": "r²SCAN", "starting_structure": "a calculated one from the Materials Project", "slab": {"atoms": 32, "thickness_A": 16.1, "surface_cell": {"a": 5.66, "b": 8.54, "gamma": 70.6}}}, "ground_state": {"method": "r²SCAN", "program": "dft", "energy_above_hull_meV_per_atom": 0, "magnetic_order": "none"}, "run_times": {"this_property": ["The learned potential PET-OMat, first guess at the structure, which DFT may not use (16 atoms): 11 s on 4 vCPUs (Intel Xeon).", "The learned potential PET-OMat, screening and relaxations of candidate slabs, 3 runs (at most 112 atoms): from 80 s (1 face) to 3.4 min (15 faces) on 16 vCPUs (AMD EPYC), summing to 6.4 min.", "r²SCAN relaxation in a fixed cell, 4 runs (cell with vacuum): from 4.8 min (32 atoms, 28 k-points, 6 steps) to 16 min (48 atoms, 25 k-points, 7 steps) on 16 vCPUs (AMD EPYC), summing to 47 min.", "r²SCAN single point, 7 runs: from 64 s (32 atoms, 50 k-points, cell with vacuum) to 4.0 min (48 atoms, 49 k-points, cell with vacuum) on 16 vCPUs (AMD EPYC), summing to 21 min.", "Together these used 20 vCPU-hours.", "These runs were for 4 cuts of its faces together."]}}